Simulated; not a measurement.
{"formula": "K2In2B2P4O16(OH)2", "space_group": "P-1", "property": "refractive index and optical absorption", "method": {"name": "r²SCAN by independent particles, moved to HSE06's gap, without excitons, local fields, phonons or spin–orbit coupling", "program": "dft", "known_error": "In our tests on 54 crystals with direct gaps over 1.2 eV, it missed the refractive index measured below the gap by 3% on average, while Abbe numbers were about a quarter too high, and absorption near the edge was often only half the measured."}, "notes": ["The onsets share the error of HSE06's gap. In our tests on 19 crystals other than halides to which it gave over 6 eV, HSE06 missed the measured gap, mostly an edge of absorption, by 0.65 eV on average, and was usually too narrow.", "The remaining notes are on the crystal's structure and ground state.", "The gap in r²SCAN is typically 20 to 30% too narrow, by our tests."], "values": {"refractive_index_at_long_wavelengths": 1.59, "electronic_permittivity": 2.54, "refractive_index_at_589_nm": 1.6, "refractive_index_at_589_nm_by_polarisation": {"at 45° from b": 1.6, "at 35° from c": 1.61, "at 36° from a": 1.61}, "birefringence_at_long_wavelengths": 0.015, "birefringence_at_589_nm": 0.015, "abbe_number": 79, "onset_of_direct_absorption_at_1_per_μm_eV": 6.91, "onset_above_band_gap_eV": 0.59, "onset_of_direct_absorption_at_10_per_μm_eV": 7.63, "direct_absorption_at_589_nm_per_μm": 0, "efficiency_of_an_ideal_solar_cell_0.5_μm_thick_by_direct_absorption_percent": 0.0}, "structure": {"cell": {"a": 5.273, "b": 8.216, "c": 8.475, "alpha": 88.57, "beta": 79.77, "gamma": 87.03}, "sites": [["K", "2i", 0.2207, 0.3252, 0.1127], ["In", "2i", 0.2245, 0.8071, 0.2001], ["H", "2i", 0.0686, 0.8648, 0.5227], ["B", "2i", 0.3927, 0.7347, 0.5572], ["P", "2i", 0.282, 0.9332, 0.8118], ["P", "2i", 0.3058, 0.4254, 0.6981], ["O", "2i", 0.0229, 0.9785, 0.7578], ["O", "2i", 0.0583, 0.3699, 0.7996], ["O", "2i", 0.2392, 0.8058, 0.9481], ["O", "2i", 0.2205, 0.8157, 0.4569], ["O", "2i", 0.2449, 0.6045, 0.6496], ["O", "2i", 0.3689, 0.3239, 0.5423], ["O", "2i", 0.4129, 0.0811, 0.8557], ["O", "2i", 0.4694, 0.5853, 0.2108], ["O", "2i", 0.4669, 0.849, 0.6682]], "relaxed_in": "r²SCAN", "starting_structure": "a calculated one from the Materials Project"}, "ground_state": {"method": "r²SCAN", "program": "dft", "energy_above_hull_meV_per_atom": 0, "magnetic_order": "none"}, "notes_on_the_results": {"notes": ["Every transition is moved up by 1.18 eV, which makes the least direct gap 6.34 eV, as in HSE06. The band gap in HSE06 is 6.32 eV, and without phonons nothing is absorbed between the two.", "The transition across r²SCAN's least direct gap, at Γ, is forbidden or nearly so: its Kane energy 2|p|²/m is under 0.01 eV. The first transition at that point whose mean Kane energy is 1 eV or more lies 1.36 eV higher.", "Direct absorption that is under 1 per μm, but can still matter in a thick piece, begins at the least direct gap of 6.34 eV.", "Some polarisation reaches 1 per μm at 6.76 eV, and at 7.09 eV all of them do, a spread of 0.33 eV. The first polarisation lies at 24° from b and the last at 28° from c, 72° apart.", "Up to 13 eV, the mean ε₂, smoothed, has peaks of 0.97 at 8.5 eV and 2.9 at 12.3 eV."]}, "run_times": {"this_property": ["HSE06 single point with band energies (30 atoms, 18 k-points, bands at 7 k-points): 39 s on 16 vCPUs (AMD EPYC).", "r²SCAN single point with independent-particle optics, 2 runs (30 atoms, 54 k-points): 21 s (1 k-point for the optics, 53 empty bands) and 4.2 min (82 empty bands) on 16 vCPUs (AMD EPYC).", "Together these used 83 vCPU-minutes."]}}